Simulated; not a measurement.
{"formula": "YPu3Te4", "space_group": "Cmmm", "property": "plasma frequency and Fermi velocity", "method": {"name": "r²SCAN+rVV10", "program": "The DFT code and BoltzTraP2 26.3.1", "known_error": "In our tests on 28 metals, its plasma frequencies missed the measured ones by 13% in the median and were mostly too high, most of all in the magnets Fe and FeSn, at 1.7 and 2.6 times the measured."}, "notes": ["BoltzTraP2 interpolated the bands from 666 irreducible k-points. The sums over the Fermi surface are at 300 K, without spin–orbit coupling, averaged over magnetic domains. The plasma frequency is Drude's, unscreened. All electrons are taken to have one mean free path λ, which isn't calculated. Correlations that make electrons heavier are left out.", "In reality an actinide's 5f bands are much changed by spin–orbit coupling and by correlation, which are left out, so these figures are only a rough guide wherever those bands reach the Fermi level.", "These are the figures of the magnetic order that is given, and can change much with that order.", "The remaining notes are on the crystal's structure and ground state.", "A partly filled 5f shell has several states in r²SCAN, and a calculation can end in one that is up to 0.1 eV per atom above the lowest, with another gap and another ranking of the magnetic orders. In our tests, r²SCAN's volumes for metals with moments on plutonium ran from 6% too small to 10% too large.", "The ground state's moments on plutonium are the spins alone, without the orbital moments that spin–orbit coupling brings. The real moments on plutonium, and their order, may be quite different, and in many such metals they vanish.", "DFT can miss strong correlation in the 5f bands of plutonium, so the real states at the Fermi level may be quite different.", "r²SCAN+rVV10 can give a metal moments that are too large, or that the real one lacks, and can choose the wrong order."], "caution": "The crystal's structure or ground state is in some doubt; see the notes after the results.", "structure": {"cell": {"a": 8.936, "b": 12.524, "c": 4.385}, "sites": [["Y", "2a", 0, 0, 0], ["Pu", "2b", 0.5, 0, 0], ["Pu", "4f", 0.25, 0.25, 0.5], ["Te", "4h", 0.2445, 0, 0.5], ["Te", "4i", 0, 0.2471, 0]], "relaxed_in": "r²SCAN+rVV10", "starting_structure": "a calculated one from the Alexandria database"}, "values": {"plasma_frequency_eV": 2.56, "rms_fermi_velocity_1e5_m_per_s": 3.04, "resistivity_times_mean_free_path_1e-16_ohm_m2": 26.3, "lowest_plasma_frequency_eV": 2.29, "highest_plasma_frequency_eV": 2.74, "resistivity_times_mean_free_path_along_best_axis_1e-16_ohm_m2": 23.0, "resistivity_times_mean_free_path_along_worst_axis_1e-16_ohm_m2": 33.0, "spin_polarisation_of_current_percent": -17}, "ground_state": {"method": "r²SCAN+rVV10", "program": "dft", "energy_above_hull_meV_per_atom": 0, "magnetic_order": "ferrimagnetic", "kind_of_order_is_decided_in_this_method": false}, "notes_on_the_results": {"notes": ["The plasma frequency is 2.74 eV along b, 2.63 along c and 2.29 along a, with a root mean square of 2.56.", "The resistivity times λ is 23.0 × 10⁻¹⁶ Ω m² along c, 24.8 along b and 33.0 along a, with a harmonic mean of 26.3.", "The mean plasma frequency is 1.65 eV for the majority spin and 1.96 eV for the minority spin, which add in squares. In these sums the two spins have 0.50 and 0.33 states per eV and atom, with root-mean-square velocities of 2.52 and 3.69 × 10⁵ m/s. With one relaxation time, the current's spin polarisation is 17%, in favour of the minority spin.", "The remaining notes are on the crystal's structure and ground state.", "The magnetic order is undecided, since the lowest states are too close to rank with confidence.", "In its magnetic order, a distortion strains the crystal by up to 1.0%, which is averaged out in the structure that is given."]}, "run_times": {"this_property": ["r²SCAN+rVV10 single point with band energies, 5 runs (8 atoms, 384 k-points, spin-polarised): from 80 s (bands at 320 k-points) to 1.9 min (bands at 100 k-points) on 16 vCPUs (AMD EPYC), summing to 8.1 min.", "BoltzTraP2, band interpolation and Boltzmann transport, 3 runs (8 atoms, 16 bands): from 4 s (100 irreducible k-points) to 7 s (666 irreducible k-points) on 4 vCPUs (AMD EPYC), summing to 16 s.", "Together these used 2.2 vCPU-hours."]}}